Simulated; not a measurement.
{"formula": "RbH2SI", "space_group": "Pmma", "property": "refractive index and optical absorption", "method": {"name": "r²SCAN+rVV10 by independent particles, moved to HSE06's gap, without excitons, local fields, phonons or spin–orbit coupling", "program": "dft", "known_error": "In our tests on 54 crystals with direct gaps over 1.2 eV, it missed the refractive index measured below the gap by 3% on average, while Abbe numbers were about a quarter too high, and absorption near the edge was often only half the measured."}, "notes": ["Local fields would lower the index and the absorption most for light polarised perpendicular to its layers. In our tests on four layered semiconductors, that index less the one within the layers was 0.2 to 0.6 too high, so a large birefringence may be half the real one, and a small one many times too small or of the wrong sign. If p, d or f levels of I form a band edge, spin–orbit coupling mixes them, which can brighten a weak or forbidden transition, though not one that parity forbids, and can shrink the spread between polarisations.", "The remaining notes are on the crystal's structure and ground state.", "The gap in r²SCAN+rVV10 is typically 20 to 30% too narrow, by our tests.", "With spin–orbit coupling a gap in r²SCAN+rVV10 is usually too narrow, so it needn't be nearer the real one than the gap without."], "caution": "Some of these results are doubtful; see the notes after them.", "structure": {"cell": {"a": 9.829, "b": 5.34, "c": 5.872}, "sites": [["Rb", "2a", 0, 0, 0], ["H", "4k", 0.25, 0.1852, 0.4207], ["S", "2e", 0.25, 0, 0.579], ["I", "2f", 0.25, 0.5, 0.0545]], "relaxed_in": "r²SCAN+rVV10", "starting_structure": "a calculated one, made by putting other elements into a structure from the Materials Project or the Crystallography Open Database and relaxing it with the learned potential PET-OMat"}, "values": {"refractive_index_at_long_wavelengths": 1.68, "electronic_permittivity": 2.82, "refractive_index_at_589_nm": 1.72, "refractive_index_at_589_nm_by_polarisation": {"along a": 1.65, "along b": 1.76, "along c": 1.75}, "birefringence_at_long_wavelengths": 0.095, "birefringence_at_589_nm": 0.107, "abbe_number": 26, "onset_of_direct_absorption_at_1_per_μm_eV": 4.9, "onset_above_band_gap_eV": 0.1, "onset_of_direct_absorption_at_10_per_μm_eV": 5.61, "direct_absorption_at_589_nm_per_μm": 0, "efficiency_of_an_ideal_solar_cell_0.5_μm_thick_by_direct_absorption_percent": 0.0}, "ground_state": {"method": "r²SCAN+rVV10", "program": "dft", "energy_above_hull_meV_per_atom": 34, "magnetic_order": "none"}, "notes_on_the_results": {"notes": ["Every transition is moved up by 0.58 eV, which makes the least direct gap 4.80 eV, as in HSE06. That is also its band gap.", "The transition across r²SCAN+rVV10's least direct gap, at Γ, is forbidden or nearly so: its Kane energy 2|p|²/m is under 0.01 eV. The first transition at that point whose mean Kane energy is 1 eV or more lies 0.05 eV higher.", "Some polarisation reaches 1 per μm at 4.87 eV, and at 5.07 eV all of them do, a spread of 0.20 eV. By axis, it is first reached at 4.91 eV along a, 5.07 eV along b and 4.87 eV along c.", "Up to 12 eV, the mean ε₂, smoothed by 0.1 eV, has peaks of 5.2 at 6.2 eV and 2.2 at 11.5 eV.", "Spin–orbit coupling, which is left out, narrows the least direct gap by 0.24 eV, and may move the onsets by as much.", "The onsets share the error of HSE06's gap. In our tests on crystals other than halides to which it gave 4 to 6 eV, HSE06 missed 14 measured band gaps by 0.4 eV on average, nearly always too narrow, and 28 edges of absorption by as much, either way.", "The remaining notes are on the crystal's structure and ground state.", "The crystal's relaxation moved far from the starting structure."]}, "run_times": {"this_property": ["HSE06 single point with band energies (10 atoms, 18 k-points, bands at 6 k-points): 9 s on 16 vCPUs (Intel Xeon).", "r²SCAN+rVV10 single point with independent-particle optics (10 atoms, 72 k-points, 36-point k-mesh for the optics, 89 bands, k·p interpolation between the k-points): 37 s on 4 vCPUs (AMD EPYC).", "r²SCAN+rVV10 single point with independent-particle optics (10 atoms, 72 k-points, 1 k-point for the optics, 27 empty bands): 24 s on 4 vCPUs (Intel Xeon).", "Together these used 6.5 vCPU-minutes."]}}